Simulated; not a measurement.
{"step": "Al(CH3CH(CH2)CH3)2Br* → Al(CH3CH(CH2)CH3)2* + Br*", "abbreviations": {"CH3CH(CH2)CH3": "isobutyl, C4H9"}, "face": "D0₂₃-ZrAl₃(110)", "about": "Part of a network of reactions for the thermal atomic layer deposition of ZrAl3 on itself. The slab was cut from the crystal at rev-vdW-DF2's lattice (a = 4.007, c = 17.296 Å), and is 8.6 Å thick, with its lowest 57% of atoms held and Al outermost. In rev-vdW-DF2 it had the lowest surface energy of 26 endings of 5 low-index faces that aren't polar, each in its smallest cell, at chemical potentials midway between those of the film's equilibria with its two neighbouring solids. In rev-vdW-DF2's tests of this slab with Cl, CO and an adatom, a finer k-mesh than the energies' moved an energy of adsorption by up to 0.03 eV (1.9%), a wider cell (where the site was the same) by 0.01 eV (0.7%), and more held layers by 0.05 eV (3.6%), where the percentages are of those energies' mean size. The film is taken to be this form of the crystal, though it may grow in another, or be amorphous.", "method": "Plane-wave PAW DFT in our DFT code. rev-vdW-DF2 made the structures and vibrations, from starts that learned potentials proposed, and r²SCAN+rVV10, optB88-vdW and RPBE are single points on those structures. optB88-vdW is close kin to rev-vdW-DF2, so their agreement shows little, and RPBE has no dispersion, so it binds large fragments too weakly. A star marks what is adsorbed. Each fragment is alone in its cell on a clean face, where a film that grows is crowded and rough. Energies are electronic, with no zero-point energy unless they say so. The slab is Al110Zr30, with its lowest 80 atoms held, in a cell of 2.45 nm² by 27.5 Å, with a dipole correction. Its k-mesh is 2×2 shifted for structures and 2×2 shifted for energies, which are extrapolated from a Gaussian smearing of 0.2 eV. Each energy had a search for lower electronic states. rev-vdW-DF2's also tested for a magnet, and the other methods have spin only where it found one. Wavenumbers are with the slab held still, so by the reduced mass the stretch of a bond to one of its atoms is too low, by up to about half where that atom is much the lighter. Reactants and products are each at their lowest found, and apart, from runs that aren't among those timed here. Free molecules and solids were relaxed in rev-vdW-DF2 too, in cells and meshes of their own, and each method has one cutoff for them and the slab. Atoms count as bonded within 1.22 times the sum of their covalent radii plus 0.1 Å, and hollows of different stacking aren't told apart.", "search": "The learned potential PET-MAD began 18 scans and 40 guesses with the bonds half made, and refined the lowest, which it also tried at 24 other places. Another learned potential climbed from 32 copies of the lowest tops. DFT tried 5 of the lowest paths, and a lower one may exist. Moves between sites and conformers are taken to be faster than the step. One calculator jumped between all these structures, which is the likely cause of any warning on its trajectory's energy.", "known_errors": ["Against 15 barriers of small molecules on Ru, Rh, Ir and NiAl, derived from measurements (three are those of functionals that match molecular beams, one of them RPBE), the mean absolute error was 0.41 eV (46% of the mean size) in rev-vdW-DF2, 0.50 (55%) in r²SCAN+rVV10, 0.35 (39%) in optB88-vdW and 0.16 (18%) in RPBE. On average rev-vdW-DF2 put the 7 from the gas 0.56 eV (77%) too low, the 5 splittings on the surface 0.29 eV (31%) too low and the 3 recombinations 0.28 eV (22%) too high. In rev-vdW-DF2, 29 differences between them of over 0.2 eV (0.87 on average) were 58% off, and 86% had the right sign. So rev-vdW-DF2 missed our pass mark (0.2 eV and 25%, with differences under 50% off and 85% right in sign). RPBE met it. Trends between faces are barely tested. No measured case had a halogen, a precursor or a large ligand, or was on Mo or a silicide.", "In all 26 whole reactions that were checked against tabulated enthalpies (of metal halides, carbonyls and RuO₄), all four methods put the way from the gaseous precursor to the film too far uphill, by a mean 1.6 to 1.9 eV a molecule (47% to 57% of the mean size). Their spread doesn't show this error, and how it's shared among the steps is unknown.", "A random 162 steps were searched again on PET-MAD alone, about three times as hard and from another seed. In rev-vdW-DF2 its top was over 0.1 eV lower (about 14% of a typical barrier) in 24, and that much higher in 11. Only 10 of the lower ones were converged saddles that lead to the products, and those were at most 0.5 eV lower.", "As a test of the program alone, VASP made r²SCAN+rVV10 single points on the same structures for 1099 steps of smaller fragments without spin. Its barriers differed from our DFT code's by a mean 0.004 eV (0.6% of their mean size), and by at most 0.03."], "outcome": "The top is a saddle that was converged on DFT's forces, with a negative curvature along its mode. DFT relaxations from its two sides gave the structures before and after it. Those could stop at 0.05 eV/Å, so either may be a shelf and no true minimum.", "top_above_the_reactants_eV": {"r²SCAN+rVV10": 0.21, "optB88-vdW": 0.17, "RPBE": 0.17}, "top_above_the_free_molecule_eV": {"r²SCAN+rVV10": -1.63, "optB88-vdW": -1.59, "RPBE": -0.04, "signs": "agree"}, "reaction_energy_eV": {"rev-vdW-DF2": -0.14, "r²SCAN+rVV10": -0.12, "optB88-vdW": -0.12, "RPBE": -0.28, "range": "0.16 eV, 97% of their mean size (0.02 eV without RPBE)", "signs": "agree"}, "rates": {"about": "By transition-state theory, at kT/h over the highest in free energy of the top and the two sides, with no tunnelling, diffusion or count of equivalent paths. Where two fragments meet, a constant is per site, and is to be multiplied by both coverages. The adsorbate's atoms vibrate harmonically on a rigid slab, with imaginary modes and those under 50 cm⁻¹ raised to that, which understates the entropy of what is loosely bound.", "°C": [200, 300, 400], "forward": {"rev-vdW-DF2_zero_point_change_to_the_top_eV": -0.01, "rev-vdW-DF2_prefactor_over_the_top_at_300_°C_per_s": "2.4e+12", "log10_rate_constant_per_s": {"rev-vdW-DF2": [10.6, 10.9, 11.1], "r²SCAN+rVV10": [10.2, 10.6, 10.9], "optB88-vdW": [10.7, 11.0, 11.2], "RPBE": [10.7, 11.0, 11.2], "range": [0.5, 0.4, 0.3], "range_without_RPBE": [0.5, 0.4, 0.3]}}, "backward": {"rev-vdW-DF2_zero_point_change_to_the_top_eV": 0.01, "rev-vdW-DF2_prefactor_over_the_top_at_300_°C_per_s": "7.9e+11", "log10_rate_constant_per_s": {"rev-vdW-DF2": [8.4, 9.0, 9.4], "r²SCAN+rVV10": [8.3, 8.9, 9.3], "optB88-vdW": [8.8, 9.3, 9.7], "RPBE": [7.1, 7.9, 8.5], "range": [1.7, 1.4, 1.2], "range_without_RPBE": [0.5, 0.4, 0.4]}}, "from_the_gas": {"about": "Of an ideal gas that is trapped at every collision, and then either leaves or takes this step, on 15 sites a nm².", "collisions_per_site_and_s_at_10_Pa": [5400.0, 4900.0, 4600.0], "log10_chance_per_collision": {"rev-vdW-DF2": [0.0, 0.0, 0.0], "r²SCAN+rVV10": [0.0, 0.0, 0.0], "optB88-vdW": [0.0, 0.0, 0.0], "RPBE": [-6.6, -6.5, -6.5], "range": [6.6, 6.5, 6.5], "range_without_RPBE": [0.0, 0.0, 0.0]}}}, "in_rev-vdW-DF2": {"apart": {"Al(CH3CH(CH2)CH3)2Br*": "Al to 3 Al and 1 Zr; Br to 1 Al; C to 1 Al", "Al(CH3CH(CH2)CH3)2*": "Al to 3 Al and 1 Zr; C to 1 Al", "Br*": "Br to 2 Al"}, "along_the_path": {"before": {"eV_against_the_top_on_the_structures_mesh": -0.01, "parting_Al1–Br2_Å": 2.73, "bonded": "Al to 2 Al and 1 Zr; Br to 1 Al"}, "top": {"eV_against_the_top_on_the_structures_mesh": 0.0, "parting_Al1–Br2_Å": 2.94, "bonded": "Al to 2 Al and 1 Zr; Br to 1 Al"}, "after": {"eV_against_the_top_on_the_structures_mesh": -0.09, "parting_Al1–Br2_Å": 3.77, "bonded": "Al to 3 Al and 1 Zr; Br to 2 Al; C to 1 Al"}}, "at_the_top": {"bonds_to_the_slab_Å": {"Al1–Al(s)": [2.82, 3.01], "Al1–Zr(s)": [3.01], "Br2–Al(s)": [2.47]}, "own_bonds_Å": {"Al1–Br2": 2.94, "Al1–C3": 2.01, "C3–C6": 1.54, "C6–C8": 1.53, "C6–C12": 1.53, "Al1–C16": 2.09, "C16–C19": 1.55, "C19–C21": 1.53, "C19–C25": 1.53}, "bader_charge_e": -0.93, "bader_charges_e": {"Al1": 1.44, "Br2": -0.78, "C3": -0.65, "C6": 0.07, "C8": 0.02, "C12": 0.02, "C16": -0.72, "C19": 0.09, "C21": 0.02, "C25": 0.01}, "work_function_eV": {"clean": 4.21, "with_it": 4.16}, "d_band_centre_of_the_bonded_atoms_when_clean_eV": 1.24, "largest_move_of_a_slab_atom_Å": 0.11, "wavenumbers_cm-1": "22i 32 39 56 61 62 85 86 97 109 120 149 158 170 196 215 243 249 270 271 330 336 368 379 409 425 494 557 607 647 783 803 890 901 924 930 938 940 985 1004 1043 1054 1140 1150 1153 1172 1177 1228 1292 1300 1302 1321 1337 1342 1353 1360 1364 1379 1424 1427 1434 1435 1445 1446 1449 1451 2730 2834 2836 2867 2875 2891 2913 2917 2927 2941 2965 2973 2980 2983 2987 2998 3002 3015", "structure_Å": "Al1 0.00 0.00 1.50; Br2 -0.48 2.78 2.34; C3 1.52 -0.05 2.82; H4 1.12 0.10 3.84; H5 2.11 0.86 2.62; C6 2.47 -1.26 2.82; H7 2.79 -1.47 1.78; C8 1.79 -2.53 3.36; H9 0.94 -2.85 2.73; H10 2.50 -3.37 3.39; H11 1.42 -2.37 4.38; C12 3.74 -0.96 3.63; H13 4.44 -1.81 3.60; H14 3.49 -0.76 4.68; H15 4.26 -0.08 3.23; C16 -1.62 -1.05 2.29; H17 -2.33 -1.66 1.67; H18 -0.96 -1.86 2.67; C19 -2.50 -0.54 3.47; H20 -3.06 -1.42 3.84; C21 -1.67 -0.01 4.64; H22 -1.12 0.90 4.36; H23 -0.94 -0.76 4.98; H24 -2.32 0.23 5.49; C25 -3.54 0.48 3.01; H26 -4.15 0.83 3.86; H27 -4.24 0.03 2.28; H28 -3.07 1.36 2.54; Zr(s) 0.46 0.12 -1.47; Al(s) 0.41 2.60 0.04; Al(s) -1.96 -1.01 -0.26"}}, "notes": ["Whatever has over nine atoms other than H is in a wider cell than the rest. Each energy is taken against its own cell's clean slab.", "No barrier was sought between the gas and its adsorbed state."], "run_times": ["a search for a fragment's poses with the learned potential PET-MAD (168 atoms): 1,541 s on 16 vCPUs (AMD EPYC).", "a search for a step's saddles with the learned potential PET-MAD (168 atoms): 1,120 s on 16 vCPUs (AMD EPYC).", "rev-vdW-DF2 search for a saddle and its ends in our DFT code, with the learned potential PET-MAD choosing the steps, 2 runs (168 atoms): 1,551 to 4,545 s each on 16 vCPUs (Intel Xeon).", "rev-vdW-DF2 relaxation of a slab in our DFT code (140 atoms): 65 s on 16 vCPUs (AMD EPYC).", "rev-vdW-DF2 single point on a slab in our DFT code, with a search for lower electronic states, 3 runs (140 to 168 atoms): 54 to 376 s each on 16 vCPUs (AMD EPYC).", "r²SCAN+rVV10 single point on a slab in our DFT code, with a search for lower electronic states, 2 runs (140 to 168 atoms): 318 to 605 s each on 16 vCPUs (Intel Xeon).", "optB88-vdW single point on a slab in our DFT code, with a search for lower electronic states, 2 runs (140 to 168 atoms): 71 to 87 s each on 16 vCPUs (AMD EPYC, Intel Xeon).", "RPBE single point on a slab in our DFT code, with a search for lower electronic states, 2 runs (140 to 168 atoms): 33 to 76 s each on 16 vCPUs (AMD EPYC, Intel Xeon).", "searches for saddles and their ends with a learned potential, and not DFT (168 atoms): 30 s on one shared H100.", "rev-vdW-DF2 force constants of an adsorbate by finite differences in our DFT code, 5 runs (168 atoms): 1,103 to 1,926 s each on 16 vCPUs (AMD EPYC, Intel Xeon)."]}